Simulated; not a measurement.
{"formula": "Y6CuAl2", "space_group": "P4_2/mnm", "property": "electric field gradients and quadrupole couplings", "method": {"name": "r²SCAN", "program": "dft", "known_error": "In our tests on 74 crystals, 83 quadrupole couplings of various elements lay typically 10% from the measured ones, and within 25% four times in five, though small ones can be far off."}, "notes": ["The gradients are for atoms at rest. Vzz is the tensor's principal value of largest size. A coupling is the size of eQVzz/h, for the isotope's tabulated quadrupole moment Q (Stone, IAEA, INDC(NDS)-0833, 2021). A site's number counts its element's sites in the structure's order."], "caution": "Some of these results are doubtful; see the notes after them.", "structure": {"cell": {"a": 9.742, "c": 4.987}, "sites": [["Y", "4f", 0.3837, 0.3837, 0], ["Y", "8i", 0.0281, 0.3028, 0], ["Cu", "2a", 0, 0, 0], ["Al", "4g", 0.293, 0.707, 0]], "relaxed_in": "r²SCAN", "starting_structure": "a calculated one from the Alexandria database"}, "values": {"sites": {"Y1": {"Vzz_1e21_V_per_m2": 3.3, "asymmetry": 0.1}, "Y2": {"Vzz_1e21_V_per_m2": -2.83, "asymmetry": 0.44}, "Cu": {"Vzz_1e21_V_per_m2": 0.71, "asymmetry": 0.94, "Vzz_axis": "at right angles to c", "isotope": "63Cu", "quadrupole_coupling_size_MHz": 3.8, "highest_NQR_line_MHz": 2.16}, "Al": {"Vzz_1e21_V_per_m2": -0.61, "asymmetry": 0.04, "isotope": "27Al", "quadrupole_coupling_size_MHz": 2.17, "highest_NQR_line_MHz": 0.649}}}, "ground_state": {"method": "r²SCAN", "program": "dft", "energy_above_hull_meV_per_atom": 45, "magnetic_order": "none"}, "notes_on_the_results": {"notes": ["At Cu, a coarser mesh of k-points changes the gradient by 5%.", "By Löwdin's projections, Cu's d orbitals hold 9.69 electrons, and dxy + dx²−y² − (dxz + dyz)/2 − dz² is +0.01, with z along the axis of Vzz. These counts move charge from anions to cations, so they compare only between sites with like neighbours, and to about 0.03 electron. A positive imbalance makes Vzz more positive, but uneven p orbitals, which aren't counted, often outweigh it.", "At Y1, Y2 and Al, a coarser mesh of k-points may change the gradient by up to a quarter, or by 0.04 × 10²¹ V/m² where it is small.", "Where the asymmetry is near 1, Vzz's sign and axis say little."]}, "run_times": {"this_property": ["r²SCAN single point with electric field gradients, 2 runs (18 atoms): 13 s (180 k-points) and 17 s (400 k-points) on 16 vCPUs (AMD EPYC).", "r²SCAN single point (18 atoms, 180 k-points): 17 s on 16 vCPUs (AMD EPYC).", "Together these used 13 vCPU-minutes."]}}